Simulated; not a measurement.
{"material": "amorphous Tm₀.₈Ti₀.₂O₁.₆ on GaN", "family": "amorphous insulators on GaN and silicon carbide", "design": {"channel": "GaN", "host": "Tm", "guest": "Ti", "share": 0.2, "nitrogen": 0}, "what": "one periodic stack of amorphous Tm₀.₈Ti₀.₂O₁.₆ and GaN(0001), with two interfaces", "formula": "Ga120Ti8Tm32H18N120O73", "method": "Quenched from the melt with the learned potential PET-MAD, and partly relaxed in r²SCAN (our DFT code) with the channel's inner planes held. The barriers use this stack's line-up, HSE06 edges for the channel, and dielectric-dependent PBE0 edges for the vibrating glass. The channel is two mirrored halves, whose backs are capped with hydrogen and face each other across a gap.", "check_against_measurements": {"summary": "Barriers for holes were compared with 18 photoemission values from three groups, mostly of simple oxides on GaN. A change of insulator within one group's values was 0.63 eV off, against 1.03 eV for predicting no change, but among the metal oxides alone it was hardly better than predicting no change. Barriers for electrons failed the same check (1.6 eV off, no better than no change), and oxynitrides, the interface's own dipole and the other properties are unchecked.", "properties": {"barrier for holes": {"bar": "missed, with an error in a change of 0.63 eV, where 0.5 was allowed and predicting no change gives 1.03", "least_change_taken_as_resolved": "0.65 eV"}}, "failed": {"barrier for electrons": "an error in a change of 1.63 eV, against a bar of 0.50 and 1.60 for predicting no change"}}, "known_limit": "Against 12 measured cases on GaN and SiC, ten of this method's conduction edges were within about 0.8 eV, as often high as low. MgO's was about 3 eV too low, and that of an oxide of Al and Ti 1.5 eV too high. So a change in the barrier for electrons between insulators was no better than predicting none. Where our DFT code holds a lanthanide's 4f shell in the core, it uses pslibrary's PAW files with an added f projector. That projector was set by agreement with VASP, so a repeat in VASP isn't wholly independent.", "caveats": ["The learned potential treated Tm as Lu. DFT has Tm with its 4f shell in the core, so the edges leave out any 4f levels.", "By our own rule, a cell is partly crystallised if its cations' strongest Bragg peak is over half a perfect crystal's. Glassy ones have 0.15 to 0.4 of it, and some lie between.", "The hybrid's gaps of these glasses can miss those of real films by about 2 eV either way. Silica's is 9.9 eV against a measured 8.9 (Afanas'ev and Stesmans, 2000), and MgO's barriers on GaN are 2.3 eV for holes and 0.1 for electrons, against a measured 1.2 and 2.8 (Supardan and colleagues, 2019)."], "quench_ps": 13.8, "partly_crystallised": false, "strongest_bragg_peak_of_the_cations": 0.364, "barriers_ev": {"electrons": 1.41, "holes": 1.034}, "r2scan_gap_at_one_k_point_ev": 2.278, "largest_force_left_ev_angstrom": 0.126, "structure_from_learned_potential": {"lattice_angstrom": [[9.567, 5.524, 0.0], [-9.567, 5.524, 0.0], [0.0, 0.0, 44.869]], "sites_fractional": [["Ga", 0.9985, 0.4978, 0.6239], ["Ga", 0.1595, 0.8245, 0.6244], ["Ga", 0.9953, 0.9952, 0.6249], ["Ga", 0.1647, 0.335, 0.6261], ["Ga", 0.3332, 0.6662, 0.6253], ["Ga", 0.3288, 0.1628, 0.6245], ["Ga", 0.5, 0.4944, 0.6244], ["Ga", 0.663, 0.8307, 0.6255], ["Ga", 0.4985, 0.9994, 0.6247], ["Ga", 0.668, 0.331, 0.6244], ["Ga", 0.8284, 0.664, 0.6227], ["Ga", 0.8315, 0.1625, 0.6242], ["N", 0.1659, 0.6623, 0.6103], ["N", 0.3282, 0.9954, 0.6114], ["N", 0.1631, 0.1662, 0.612], ["N", 0.3326, 0.498, 0.6115], ["N", 0.4978, 0.8324, 0.6111], ["N", 0.4978, 0.3266, 0.6105], ["N", 0.6608, 0.664, 0.6102], ["N", 0.8305, 0.9958, 0.6104], ["N", 0.6655, 0.164, 0.6105], ["N", 0.8326, 0.4983, 0.61], ["N", 0.9979, 0.8311, 0.6103], ["N", 0.9986, 0.3308, 0.6109], ["Ga", 0.167, 0.6661, 0.5671], ["Ga", 0.3328, 0.9994, 0.5675], ["Ga", 0.1661, 0.1669, 0.5678], ["Ga", 0.3331, 0.4997, 0.5677], ["Ga", 0.4999, 0.8331, 0.5675], ["Ga", 0.4999, 0.3325, 0.5672], ["Ga", 0.6656, 0.6667, 0.567], ["Ga", 0.8329, 0.9992, 0.5673], ["Ga", 0.6666, 0.1664, 0.5672], ["Ga", 0.8333, 0.4996, 0.5668], ["Ga", 0.0001, 0.8335, 0.567], ["Ga", 0.0001, 0.333, 0.5673], ["N", 0.0, 0.5, 0.5532], ["N", 0.1667, 0.8333, 0.5532], ["N", 0.0, 0.0, 0.5532], ["N", 0.1667, 0.3333, 0.5532], ["N", 0.3333, 0.6667, 0.5532], ["N", 0.3333, 0.1667, 0.5532], ["N", 0.5, 0.5, 0.5532], ["N", 0.6667, 0.8333, 0.5532], ["N", 0.5, 0.0, 0.5532], ["N", 0.6667, 0.3333, 0.5532], ["N", 0.8333, 0.6667, 0.5532], ["N", 0.8333, 0.1667, 0.5532], ["Ga", 0.0, 0.5, 0.5096], ["Ga", 0.1667, 0.8333, 0.5096], ["Ga", 0.0, 0.0, 0.5096], ["Ga", 0.1667, 0.3333, 0.5096], ["Ga", 0.3333, 0.6667, 0.5096], ["Ga", 0.3333, 0.1667, 0.5096], ["Ga", 0.5, 0.5, 0.5096], ["Ga", 0.6667, 0.8333, 0.5096], ["Ga", 0.5, 0.0, 0.5096], ["Ga", 0.6667, 0.3333, 0.5096], ["Ga", 0.8333, 0.6667, 0.5096], ["Ga", 0.8333, 0.1667, 0.5096], ["N", 0.1667, 0.6667, 0.4953], ["N", 0.3333, 1.0, 0.4953], ["N", 0.1667, 0.1667, 0.4953], ["N", 0.3333, 0.5, 0.4953], ["N", 0.5, 0.8333, 0.4953], ["N", 0.5, 0.3333, 0.4953], ["N", 0.6667, 0.6667, 0.4953], ["N", 0.8333, 1.0, 0.4953], ["N", 0.6667, 0.1667, 0.4953], ["N", 0.8333, 0.5, 0.4953], ["N", 0.0, 0.8333, 0.4953], ["N", 1.0, 0.3333, 0.4953], ["Ga", 0.1667, 0.6667, 0.4517], ["Ga", 0.3333, 1.0, 0.4517], ["Ga", 0.1667, 0.1667, 0.4517], ["Ga", 0.3333, 0.5, 0.4517], ["Ga", 0.5, 0.8333, 0.4517], ["Ga", 0.5, 0.3333, 0.4517], ["Ga", 0.6667, 0.6667, 0.4517], ["Ga", 0.8333, 1.0, 0.4517], ["Ga", 0.6667, 0.1667, 0.4517], ["Ga", 0.8333, 0.5, 0.4517], ["Ga", 0.0, 0.8333, 0.4517], ["Ga", 1.0, 0.3333, 0.4517], ["N", 0.0, 0.5, 0.4374], ["N", 0.1667, 0.8333, 0.4374], ["N", 0.0, 0.0, 0.4374], ["N", 0.1667, 0.3333, 0.4374], ["N", 0.3333, 0.6667, 0.4374], ["N", 0.3333, 0.1667, 0.4374], ["N", 0.5, 0.5, 0.4374], ["N", 0.6667, 0.8333, 0.4374], ["N", 0.5, 0.0, 0.4374], ["N", 0.6667, 0.3333, 0.4374], ["N", 0.8333, 0.6667, 0.4374], ["N", 0.8333, 0.1667, 0.4374], ["Ga", 0.0, 0.5, 0.3938], ["Ga", 0.1667, 0.8333, 0.3938], ["Ga", 0.0, 0.0, 0.3938], ["Ga", 0.1667, 0.3333, 0.3938], ["Ga", 0.3333, 0.6667, 0.3938], ["Ga", 0.3333, 0.1667, 0.3938], ["Ga", 0.5, 0.5, 0.3938], ["Ga", 0.6667, 0.8333, 0.3938], ["Ga", 0.5, 0.0, 0.3938], ["Ga", 0.6667, 0.3333, 0.3938], ["Ga", 0.8333, 0.6667, 0.3938], ["Ga", 0.8333, 0.1667, 0.3938], ["N", 0.1667, 0.6667, 0.3795], ["N", 0.3333, 1.0, 0.3795], ["N", 0.1667, 0.1667, 0.3795], ["N", 0.3333, 0.5, 0.3795], ["N", 0.5, 0.8333, 0.3795], ["N", 0.5, 0.3333, 0.3795], ["N", 0.6667, 0.6667, 0.3795], ["N", 0.8333, 1.0, 0.3795], ["N", 0.6667, 0.1667, 0.3795], ["N", 0.8333, 0.5, 0.3795], ["N", 0.0, 0.8333, 0.3795], ["N", 1.0, 0.3333, 0.3795], ["H", 0.3333, 1.0, 0.3568], ["H", 0.1667, 0.1667, 0.3568], ["H", 0.3333, 0.5, 0.3568], ["H", 0.5, 0.8333, 0.3568], ["H", 0.6667, 0.6667, 0.3568], ["H", 0.6667, 0.1667, 0.3568], ["H", 0.8333, 0.5, 0.3568], ["H", 0.0, 0.8333, 0.3568], ["H", 1.0, 0.3333, 0.3568], ["Ga", 0.0047, 0.5057, 0.0004], ["Ga", 0.1686, 0.8453, 0.0017], ["Ga", 0.9964, 0.0052, 0.9975], ["Ga", 0.1652, 0.3377, 0.001], ["Ga", 0.3397, 0.6763, 0.0005], ["Ga", 0.3336, 0.1752, 0.9987], ["Ga", 0.5045, 0.5066, 0.0087], ["Ga", 0.6724, 0.843, 0.9998], ["Ga", 0.5039, 0.0049, 0.9974], ["Ga", 0.6681, 0.338, 0.0002], ["Ga", 0.8359, 0.667, 0.9976], ["Ga", 0.834, 0.1795, 0.9995], ["N", 0.1711, 0.6758, 0.0143], ["N", 0.3391, 0.0103, 0.0134], ["N", 0.1658, 0.1691, 0.0137], ["N", 0.3363, 0.5071, 0.0144], ["N", 0.5049, 0.841, 0.0141], ["N", 0.4998, 0.3372, 0.0152], ["N", 0.6725, 0.6736, 0.0144], ["N", 0.8364, 0.0114, 0.014], ["N", 0.6638, 0.1704, 0.0145], ["N", 0.8362, 0.5035, 0.0141], ["N", 0.9973, 0.8379, 0.0134], ["N", 0.0039, 0.3423, 0.0156], ["Ga", 0.1668, 0.6675, 0.0579], ["Ga", 0.3353, 0.0018, 0.0573], ["Ga", 0.1661, 0.1659, 0.0573], ["Ga", 0.3318, 0.5007, 0.0589], ["Ga", 0.5012, 0.8352, 0.0576], ["Ga", 0.4998, 0.3313, 0.0589], ["Ga", 0.6701, 0.67, 0.0586], ["Ga", 0.8348, 0.0024, 0.0573], ["Ga", 0.6663, 0.1664, 0.0575], ["Ga", 0.834, 0.5006, 0.0575], ["Ga", 0.9993, 0.8342, 0.0573], ["Ga", 0.9997, 0.3341, 0.0583], ["N", 0.0, 0.5, 0.0721], ["N", 0.1667, 0.8333, 0.0721], ["N", 0.0, 0.0, 0.0721], ["N", 0.1667, 0.3333, 0.0721], ["N", 0.3333, 0.6667, 0.0721], ["N", 0.3333, 0.1667, 0.0721], ["N", 0.5, 0.5, 0.0721], ["N", 0.6667, 0.8333, 0.0721], ["N", 0.5, 0.0, 0.0721], ["N", 0.6667, 0.3333, 0.0721], ["N", 0.8333, 0.6667, 0.0721], ["N", 0.8333, 0.1667, 0.0721], ["Ga", 0.0, 0.5, 0.1158], ["Ga", 0.1667, 0.8333, 0.1158], ["Ga", 0.0, 0.0, 0.1158], ["Ga", 0.1667, 0.3333, 0.1158], ["Ga", 0.3333, 0.6667, 0.1158], ["Ga", 0.3333, 0.1667, 0.1158], ["Ga", 0.5, 0.5, 0.1158], ["Ga", 0.6667, 0.8333, 0.1158], ["Ga", 0.5, 0.0, 0.1158], ["Ga", 0.6667, 0.3333, 0.1158], ["Ga", 0.8333, 0.6667, 0.1158], ["Ga", 0.8333, 0.1667, 0.1158], ["N", 0.1667, 0.6667, 0.13], ["N", 0.3333, 1.0, 0.13], ["N", 0.1667, 0.1667, 0.13], ["N", 0.3333, 0.5, 0.13], ["N", 0.5, 0.8333, 0.13], ["N", 0.5, 0.3333, 0.13], ["N", 0.6667, 0.6667, 0.13], ["N", 0.8333, 1.0, 0.13], ["N", 0.6667, 0.1667, 0.13], ["N", 0.8333, 0.5, 0.13], ["N", 0.0, 0.8333, 0.13], ["N", 1.0, 0.3333, 0.13], ["Ga", 0.1667, 0.6667, 0.1737], ["Ga", 0.3333, 1.0, 0.1737], ["Ga", 0.1667, 0.1667, 0.1737], ["Ga", 0.3333, 0.5, 0.1737], ["Ga", 0.5, 0.8333, 0.1737], ["Ga", 0.5, 0.3333, 0.1737], ["Ga", 0.6667, 0.6667, 0.1737], ["Ga", 0.8333, 1.0, 0.1737], ["Ga", 0.6667, 0.1667, 0.1737], ["Ga", 0.8333, 0.5, 0.1737], ["Ga", 0.0, 0.8333, 0.1737], ["Ga", 1.0, 0.3333, 0.1737], ["N", 0.0, 0.5, 0.1879], ["N", 0.1667, 0.8333, 0.1879], ["N", 0.0, 0.0, 0.1879], ["N", 0.1667, 0.3333, 0.1879], ["N", 0.3333, 0.6667, 0.1879], ["N", 0.3333, 0.1667, 0.1879], ["N", 0.5, 0.5, 0.1879], ["N", 0.6667, 0.8333, 0.1879], ["N", 0.5, 0.0, 0.1879], ["N", 0.6667, 0.3333, 0.1879], ["N", 0.8333, 0.6667, 0.1879], ["N", 0.8333, 0.1667, 0.1879], ["Ga", 0.0, 0.5, 0.2315], ["Ga", 0.1667, 0.8333, 0.2315], ["Ga", 0.0, 0.0, 0.2315], ["Ga", 0.1667, 0.3333, 0.2315], ["Ga", 0.3333, 0.6667, 0.2315], ["Ga", 0.3333, 0.1667, 0.2315], ["Ga", 0.5, 0.5, 0.2315], ["Ga", 0.6667, 0.8333, 0.2315], ["Ga", 0.5, 0.0, 0.2315], ["Ga", 0.6667, 0.3333, 0.2315], ["Ga", 0.8333, 0.6667, 0.2315], ["Ga", 0.8333, 0.1667, 0.2315], ["N", 0.1667, 0.6667, 0.2458], ["N", 0.3333, 1.0, 0.2458], ["N", 0.1667, 0.1667, 0.2458], ["N", 0.3333, 0.5, 0.2458], ["N", 0.5, 0.8333, 0.2458], ["N", 0.5, 0.3333, 0.2458], ["N", 0.6667, 0.6667, 0.2458], ["N", 0.8333, 1.0, 0.2458], ["N", 0.6667, 0.1667, 0.2458], ["N", 0.8333, 0.5, 0.2458], ["N", 0.0, 0.8333, 0.2458], ["N", 1.0, 0.3333, 0.2458], ["H", 0.3333, 1.0, 0.2685], ["H", 0.1667, 0.1667, 0.2685], ["H", 0.3333, 0.5, 0.2685], ["H", 0.5, 0.8333, 0.2685], ["H", 0.6667, 0.6667, 0.2685], ["H", 0.6667, 0.1667, 0.2685], ["H", 0.8333, 0.5, 0.2685], ["H", 0.0, 0.8333, 0.2685], ["H", 1.0, 0.3333, 0.2685], ["O", 0.5673, 0.6095, 0.7803], ["Tm", 0.5063, 0.1747, 0.9339], ["Tm", 0.7354, 0.7473, 0.8133], ["O", 0.7661, 0.193, 0.7246], ["Tm", 0.1589, 0.019, 0.9291], ["O", 0.0589, 0.7115, 0.8466], ["O", 0.3417, 0.1987, 0.9572], ["Tm", 0.7796, 0.1975, 0.8773], ["O", 0.6669, 0.8401, 0.6666], ["O", 0.2342, 0.5307, 0.7273], ["O", 0.4261, 0.1228, 0.724], ["O", 0.8136, 0.6613, 0.6631], ["Ti", 0.1363, 0.3624, 0.8211], ["Tm", 0.9604, 0.3124, 0.6948], ["Tm", 0.8847, 0.5079, 0.8165], ["O", 0.3455, 0.259, 0.7776], ["O", 0.061, 0.2458, 0.8565], ["Tm", 0.4624, 0.6194, 0.8736], ["O", 0.996, 0.8686, 0.8988], ["O", 0.5039, 0.9059, 0.7268], ["O", 0.0798, 0.4886, 0.8311], ["O", 0.1762, 0.2086, 0.9107], ["Tm", 0.3696, 0.4537, 0.761], ["Tm", 0.6134, 0.921, 0.9248], ["O", 0.9867, 0.4999, 0.7219], ["O", 0.1314, 0.0127, 0.7263], ["O", 0.196, 0.4521, 0.782], ["Tm", 0.1285, 0.5369, 0.8808], ["O", 0.3321, 0.6584, 0.6669], ["O", 0.8809, 0.6968, 0.7207], ["O", 0.6791, 0.3428, 0.6654], ["Tm", 0.2831, 0.2641, 0.8678], ["O", 0.0276, 0.2097, 0.7245], ["O", 0.166, 0.0903, 0.8377], ["O", 0.4138, 0.8172, 0.7812], ["Tm", 0.5051, 0.3093, 0.6909], ["O", 0.775, 0.3434, 0.8449], ["O", 0.0276, 0.5496, 0.959], ["O", 0.7347, 0.4259, 0.78], ["O", 0.2651, 0.9838, 0.7717], ["Ti", 0.711, 0.2833, 0.7542], ["O", 0.0191, 0.1698, 0.8002], ["O", 0.4588, 0.2649, 0.8449], ["O", 0.7182, 0.9269, 0.7873], ["O", 0.8469, 0.2367, 0.9614], ["O", 0.367, 0.9418, 0.8293], ["Tm", 0.8299, 0.459, 0.9324], ["Ti", 0.9296, 0.7423, 0.867], ["O", 0.5726, 0.7511, 0.8367], ["Tm", 0.8373, 0.5215, 0.6898], ["O", 0.518, 0.0122, 0.9557], ["Tm", 0.6423, 0.4106, 0.8681], ["Tm", 0.3153, 0.9708, 0.688], ["O", 0.7703, 0.5993, 0.8389], ["O", 0.1695, 0.3534, 0.961], ["O", 0.9519, 0.371, 0.9037], ["Tm", 0.5836, 0.7924, 0.7533], ["Tm", 0.3415, 0.9064, 0.8766], ["O", 0.307, 0.4309, 0.8358], ["Tm", 0.0555, 0.8065, 0.752], ["Ti", 0.4128, 0.9444, 0.7552], ["O", 0.1811, 0.8603, 0.9598], ["Tm", 0.3712, 0.5192, 0.6917], ["O", 0.8765, 0.7371, 0.7797], ["Tm", 0.3402, 0.1153, 0.8146], ["Ti", 0.2953, 0.1404, 0.7456], ["O", 0.6881, 0.8455, 0.9599], ["Tm", 0.8258, 0.8237, 0.6908], ["Tm", 0.3314, 0.389, 0.9317], ["O", 0.472, 0.4293, 0.8921], ["O", 0.9905, 0.9864, 0.6664], ["Tm", 0.1734, 0.6507, 0.6944], ["O", 0.6177, 0.7451, 0.9047], ["O", 0.8313, 0.1579, 0.6651], ["O", 0.0796, 0.6334, 0.7779], ["O", 0.9059, 0.3301, 0.7705], ["O", 0.2393, 0.823, 0.7261], ["O", 0.1566, 0.801, 0.6655], ["Tm", 0.9861, 0.223, 0.9322], ["O", 0.1923, 0.7279, 0.9069], ["O", 0.6727, 0.3946, 0.7247], ["Tm", 0.713, 0.5767, 0.7535], ["O", 0.5339, 0.6009, 0.7252], ["O", 0.5698, 0.1196, 0.7713], ["O", 0.3385, 0.696, 0.9593], ["O", 0.3207, 0.7044, 0.8579], ["Tm", 0.8098, 0.7947, 0.9297], ["Tm", 0.2376, 0.7206, 0.817], ["O", 0.5574, 0.9877, 0.8794], ["O", 0.6687, 0.2895, 0.9027], ["O", 0.8279, 0.5955, 0.8949], ["O", 0.1605, 0.3421, 0.6686], ["O", 0.6496, 0.3509, 0.9602], ["O", 0.3163, 0.149, 0.6671], ["O", 0.8114, 0.0635, 0.9091], ["O", 0.2743, 0.4996, 0.901], ["O", 0.9018, 0.8776, 0.8435], ["O", 0.4964, 0.0061, 0.6661], ["Ti", 0.9731, 0.0738, 0.8366], ["O", 0.9967, 0.4961, 0.6656], ["Tm", 0.5903, 0.9392, 0.8276], ["Tm", 0.8782, 0.1118, 0.7597], ["Tm", 0.6622, 0.0059, 0.6922], ["O", 0.7996, 0.0684, 0.8413], ["O", 0.766, 0.9254, 0.726], ["O", 0.33, 0.3069, 0.7202], ["Tm", 0.1356, 0.1586, 0.6917], ["Ti", 0.1894, 0.7064, 0.9465], ["O", 0.9876, 0.0032, 0.9561], ["Ti", 0.0754, 0.4863, 0.7574], ["O", 0.8254, 0.6493, 0.957], ["O", 0.337, 0.0663, 0.9014], ["O", 0.4893, 0.4624, 0.665]]}, "structure_after_r2scan": {"lattice_angstrom": [[9.567, 5.524, 0.0], [-9.567, 5.524, 0.0], [0.0, 0.0, 44.869]], "sites_fractional": [["Ga", 0.9986, 0.4937, 0.6241], ["Ga", 0.1598, 0.8204, 0.6249], ["Ga", 0.9952, 0.9914, 0.6251], ["Ga", 0.1647, 0.3304, 0.6266], ["Ga", 0.3339, 0.6623, 0.6258], ["Ga", 0.3294, 0.158, 0.625], ["Ga", 0.4997, 0.4895, 0.625], ["Ga", 0.6639, 0.8263, 0.6258], ["Ga", 0.4999, 0.9957, 0.6245], ["Ga", 0.6676, 0.3274, 0.6244], ["Ga", 0.829, 0.6606, 0.623], ["Ga", 0.8314, 0.1587, 0.6243], ["N", 0.1666, 0.6587, 0.6105], ["N", 0.3287, 0.9913, 0.6114], ["N", 0.164, 0.1624, 0.6122], ["N", 0.3328, 0.4941, 0.6118], ["N", 0.4986, 0.8283, 0.6111], ["N", 0.4973, 0.3225, 0.6106], ["N", 0.6609, 0.6594, 0.6104], ["N", 0.8308, 0.9922, 0.6104], ["N", 0.6662, 0.1613, 0.6103], ["N", 0.833, 0.4951, 0.6101], ["N", 0.9985, 0.8278, 0.6104], ["N", 0.9991, 0.3272, 0.611], ["Ga", 0.1671, 0.6658, 0.5673], ["Ga", 0.3328, 0.9989, 0.5677], ["Ga", 0.1663, 0.1666, 0.568], ["Ga", 0.3331, 0.4993, 0.568], ["Ga", 0.5, 0.8325, 0.5677], ["Ga", 0.4998, 0.332, 0.5674], ["Ga", 0.6655, 0.6661, 0.5673], ["Ga", 0.8329, 0.9988, 0.5674], ["Ga", 0.6667, 0.1662, 0.5672], ["Ga", 0.8335, 0.4994, 0.567], ["Ga", 0.0002, 0.8331, 0.5672], ["Ga", 0.0003, 0.3326, 0.5675], ["N", 0.0, 0.5, 0.5532], ["N", 0.1667, 0.8333, 0.5532], ["N", 0.0, 0.0, 0.5532], ["N", 0.1667, 0.3333, 0.5532], ["N", 0.3333, 0.6667, 0.5532], ["N", 0.3333, 0.1667, 0.5532], ["N", 0.5, 0.5, 0.5532], ["N", 0.6667, 0.8333, 0.5532], ["N", 0.5, 0.0, 0.5532], ["N", 0.6667, 0.3333, 0.5532], ["N", 0.8333, 0.6667, 0.5532], ["N", 0.8333, 0.1667, 0.5532], ["Ga", 0.0, 0.5, 0.5096], ["Ga", 0.1667, 0.8333, 0.5096], ["Ga", 0.0, 0.0, 0.5096], ["Ga", 0.1667, 0.3333, 0.5096], ["Ga", 0.3333, 0.6667, 0.5096], ["Ga", 0.3333, 0.1667, 0.5096], ["Ga", 0.5, 0.5, 0.5096], ["Ga", 0.6667, 0.8333, 0.5096], ["Ga", 0.5, 0.0, 0.5096], ["Ga", 0.6667, 0.3333, 0.5096], ["Ga", 0.8333, 0.6667, 0.5096], ["Ga", 0.8333, 0.1667, 0.5096], ["N", 0.1667, 0.6667, 0.4953], ["N", 0.3333, 1.0, 0.4953], ["N", 0.1667, 0.1667, 0.4953], ["N", 0.3333, 0.5, 0.4953], ["N", 0.5, 0.8333, 0.4953], ["N", 0.5, 0.3333, 0.4953], ["N", 0.6667, 0.6667, 0.4953], ["N", 0.8333, 1.0, 0.4953], ["N", 0.6667, 0.1667, 0.4953], ["N", 0.8333, 0.5, 0.4953], ["N", 0.0, 0.8333, 0.4953], ["N", 1.0, 0.3333, 0.4953], ["Ga", 0.1667, 0.6667, 0.4517], ["Ga", 0.3333, 1.0, 0.4517], ["Ga", 0.1667, 0.1667, 0.4517], ["Ga", 0.3333, 0.5, 0.4517], ["Ga", 0.5, 0.8333, 0.4517], ["Ga", 0.5, 0.3333, 0.4517], ["Ga", 0.6667, 0.6667, 0.4517], ["Ga", 0.8333, 1.0, 0.4517], ["Ga", 0.6667, 0.1667, 0.4517], ["Ga", 0.8333, 0.5, 0.4517], ["Ga", 0.0, 0.8333, 0.4517], ["Ga", 1.0, 0.3333, 0.4517], ["N", 0.0, 0.5, 0.4374], ["N", 0.1667, 0.8333, 0.4374], ["N", 0.0, 0.0, 0.4374], ["N", 0.1667, 0.3333, 0.4374], ["N", 0.3333, 0.6667, 0.4374], ["N", 0.3333, 0.1667, 0.4374], ["N", 0.5, 0.5, 0.4374], ["N", 0.6667, 0.8333, 0.4374], ["N", 0.5, 0.0, 0.4374], ["N", 0.6667, 0.3333, 0.4374], ["N", 0.8333, 0.6667, 0.4374], ["N", 0.8333, 0.1667, 0.4374], ["Ga", 0.0, 0.5, 0.3938], ["Ga", 0.1667, 0.8333, 0.3938], ["Ga", 0.0, 0.0, 0.3938], ["Ga", 0.1667, 0.3333, 0.3938], ["Ga", 0.3333, 0.6667, 0.3938], ["Ga", 0.3333, 0.1667, 0.3938], ["Ga", 0.5, 0.5, 0.3938], ["Ga", 0.6667, 0.8333, 0.3938], ["Ga", 0.5, 0.0, 0.3938], ["Ga", 0.6667, 0.3333, 0.3938], ["Ga", 0.8333, 0.6667, 0.3938], ["Ga", 0.8333, 0.1667, 0.3938], ["N", 0.1667, 0.6667, 0.3795], ["N", 0.3333, 1.0, 0.3795], ["N", 0.1667, 0.1667, 0.3795], ["N", 0.3333, 0.5, 0.3795], ["N", 0.5, 0.8333, 0.3795], ["N", 0.5, 0.3333, 0.3795], ["N", 0.6667, 0.6667, 0.3795], ["N", 0.8333, 1.0, 0.3795], ["N", 0.6667, 0.1667, 0.3795], ["N", 0.8333, 0.5, 0.3795], ["N", 0.0, 0.8333, 0.3795], ["N", 1.0, 0.3333, 0.3795], ["H", 0.3333, 1.0, 0.3568], ["H", 0.1667, 0.1667, 0.3568], ["H", 0.3333, 0.5, 0.3568], ["H", 0.5, 0.8333, 0.3568], ["H", 0.6667, 0.6667, 0.3568], ["H", 0.6667, 0.1667, 0.3568], ["H", 0.8333, 0.5, 0.3568], ["H", 0.0, 0.8333, 0.3568], ["H", 1.0, 0.3333, 0.3568], ["Ga", 0.0025, 0.5015, 0.0009], ["Ga", 0.1673, 0.8408, 0.0019], ["Ga", 0.9943, 0.0009, 0.9979], ["Ga", 0.1632, 0.3335, 0.0011], ["Ga", 0.3392, 0.6737, 0.0004], ["Ga", 0.3311, 0.1705, 0.999], ["Ga", 0.5048, 0.5052, 0.0086], ["Ga", 0.6708, 0.8393, 0.0002], ["Ga", 0.5029, 0.0014, 0.9982], ["Ga", 0.6651, 0.3341, 0.0003], ["Ga", 0.8342, 0.6633, 0.998], ["Ga", 0.8325, 0.178, 0.9994], ["N", 0.1703, 0.6724, 0.0145], ["N", 0.3376, 0.0065, 0.0137], ["N", 0.164, 0.1655, 0.014], ["N", 0.3353, 0.5041, 0.0142], ["N", 0.5033, 0.8373, 0.0145], ["N", 0.4976, 0.3346, 0.0151], ["N", 0.6723, 0.6714, 0.0149], ["N", 0.8345, 0.0091, 0.0139], ["N", 0.6626, 0.1676, 0.0148], ["N", 0.8342, 0.4994, 0.0144], ["N", 0.9967, 0.8348, 0.0137], ["N", 0.0029, 0.3392, 0.0159], ["Ga", 0.1667, 0.6672, 0.0578], ["Ga", 0.3351, 0.0013, 0.0573], ["Ga", 0.1658, 0.1655, 0.0573], ["Ga", 0.3314, 0.5004, 0.0586], ["Ga", 0.5008, 0.8348, 0.0576], ["Ga", 0.4996, 0.331, 0.0587], ["Ga", 0.6701, 0.6698, 0.0586], ["Ga", 0.8345, 0.0024, 0.0571], ["Ga", 0.6662, 0.1661, 0.0575], ["Ga", 0.8336, 0.5001, 0.0575], ["Ga", 0.9991, 0.8339, 0.0572], ["Ga", 0.9995, 0.3337, 0.0583], ["N", 0.0, 0.5, 0.0721], ["N", 0.1667, 0.8333, 0.0721], ["N", 0.0, 0.0, 0.0721], ["N", 0.1667, 0.3333, 0.0721], ["N", 0.3333, 0.6667, 0.0721], ["N", 0.3333, 0.1667, 0.0721], ["N", 0.5, 0.5, 0.0721], ["N", 0.6667, 0.8333, 0.0721], ["N", 0.5, 0.0, 0.0721], ["N", 0.6667, 0.3333, 0.0721], ["N", 0.8333, 0.6667, 0.0721], ["N", 0.8333, 0.1667, 0.0721], ["Ga", 0.0, 0.5, 0.1158], ["Ga", 0.1667, 0.8333, 0.1158], ["Ga", 0.0, 0.0, 0.1158], ["Ga", 0.1667, 0.3333, 0.1158], ["Ga", 0.3333, 0.6667, 0.1158], ["Ga", 0.3333, 0.1667, 0.1158], ["Ga", 0.5, 0.5, 0.1158], ["Ga", 0.6667, 0.8333, 0.1158], ["Ga", 0.5, 0.0, 0.1158], ["Ga", 0.6667, 0.3333, 0.1158], ["Ga", 0.8333, 0.6667, 0.1158], ["Ga", 0.8333, 0.1667, 0.1158], ["N", 0.1667, 0.6667, 0.13], ["N", 0.3333, 1.0, 0.13], ["N", 0.1667, 0.1667, 0.13], ["N", 0.3333, 0.5, 0.13], ["N", 0.5, 0.8333, 0.13], ["N", 0.5, 0.3333, 0.13], ["N", 0.6667, 0.6667, 0.13], ["N", 0.8333, 1.0, 0.13], ["N", 0.6667, 0.1667, 0.13], ["N", 0.8333, 0.5, 0.13], ["N", 0.0, 0.8333, 0.13], ["N", 1.0, 0.3333, 0.13], ["Ga", 0.1667, 0.6667, 0.1737], ["Ga", 0.3333, 1.0, 0.1737], ["Ga", 0.1667, 0.1667, 0.1737], ["Ga", 0.3333, 0.5, 0.1737], ["Ga", 0.5, 0.8333, 0.1737], ["Ga", 0.5, 0.3333, 0.1737], ["Ga", 0.6667, 0.6667, 0.1737], ["Ga", 0.8333, 1.0, 0.1737], ["Ga", 0.6667, 0.1667, 0.1737], ["Ga", 0.8333, 0.5, 0.1737], ["Ga", 0.0, 0.8333, 0.1737], ["Ga", 1.0, 0.3333, 0.1737], ["N", 0.0, 0.5, 0.1879], ["N", 0.1667, 0.8333, 0.1879], ["N", 0.0, 0.0, 0.1879], ["N", 0.1667, 0.3333, 0.1879], ["N", 0.3333, 0.6667, 0.1879], ["N", 0.3333, 0.1667, 0.1879], ["N", 0.5, 0.5, 0.1879], ["N", 0.6667, 0.8333, 0.1879], ["N", 0.5, 0.0, 0.1879], ["N", 0.6667, 0.3333, 0.1879], ["N", 0.8333, 0.6667, 0.1879], ["N", 0.8333, 0.1667, 0.1879], ["Ga", 0.0, 0.5, 0.2315], ["Ga", 0.1667, 0.8333, 0.2315], ["Ga", 0.0, 0.0, 0.2315], ["Ga", 0.1667, 0.3333, 0.2315], ["Ga", 0.3333, 0.6667, 0.2315], ["Ga", 0.3333, 0.1667, 0.2315], ["Ga", 0.5, 0.5, 0.2315], ["Ga", 0.6667, 0.8333, 0.2315], ["Ga", 0.5, 0.0, 0.2315], ["Ga", 0.6667, 0.3333, 0.2315], ["Ga", 0.8333, 0.6667, 0.2315], ["Ga", 0.8333, 0.1667, 0.2315], ["N", 0.1667, 0.6667, 0.2458], ["N", 0.3333, 1.0, 0.2458], ["N", 0.1667, 0.1667, 0.2458], ["N", 0.3333, 0.5, 0.2458], ["N", 0.5, 0.8333, 0.2458], ["N", 0.5, 0.3333, 0.2458], ["N", 0.6667, 0.6667, 0.2458], ["N", 0.8333, 1.0, 0.2458], ["N", 0.6667, 0.1667, 0.2458], ["N", 0.8333, 0.5, 0.2458], ["N", 0.0, 0.8333, 0.2458], ["N", 1.0, 0.3333, 0.2458], ["H", 0.3333, 1.0, 0.2685], ["H", 0.1667, 0.1667, 0.2685], ["H", 0.3333, 0.5, 0.2685], ["H", 0.5, 0.8333, 0.2685], ["H", 0.6667, 0.6667, 0.2685], ["H", 0.6667, 0.1667, 0.2685], ["H", 0.8333, 0.5, 0.2685], ["H", 0.0, 0.8333, 0.2685], ["H", 1.0, 0.3333, 0.2685], ["O", 0.564, 0.5918, 0.7812], ["Tm", 0.4959, 0.1577, 0.934], ["Tm", 0.7314, 0.7293, 0.814], ["O", 0.7665, 0.1782, 0.7245], ["Tm", 0.1482, 0.0002, 0.9294], ["O", 0.0525, 0.6888, 0.8484], ["O", 0.3333, 0.1843, 0.9576], ["Tm", 0.7688, 0.1747, 0.8778], ["O", 0.6699, 0.8304, 0.6667], ["O", 0.2265, 0.5139, 0.7273], ["O", 0.4229, 0.1093, 0.7248], ["O", 0.8161, 0.6549, 0.6632], ["Ti", 0.1266, 0.3413, 0.8211], ["Tm", 0.9603, 0.3014, 0.6951], ["Tm", 0.8813, 0.4938, 0.8168], ["O", 0.3371, 0.2398, 0.7787], ["O", 0.0526, 0.2256, 0.8568], ["Tm", 0.4512, 0.5974, 0.8731], ["O", 0.9855, 0.8476, 0.9001], ["O", 0.4996, 0.8922, 0.726], ["O", 0.0711, 0.4683, 0.831], ["O", 0.168, 0.1911, 0.9115], ["Tm", 0.3649, 0.4358, 0.7623], ["Tm", 0.5938, 0.8955, 0.9252], ["O", 0.982, 0.488, 0.7221], ["O", 0.1228, 0.9991, 0.7279], ["O", 0.1941, 0.4432, 0.7828], ["Tm", 0.1151, 0.5155, 0.8803], ["O", 0.3314, 0.6501, 0.6672], ["O", 0.8765, 0.6837, 0.7216], ["O", 0.6753, 0.3349, 0.6652], ["Tm", 0.2724, 0.2439, 0.8682], ["O", 0.0253, 0.1963, 0.7247], ["O", 0.1566, 0.069, 0.8379], ["O", 0.4135, 0.802, 0.781], ["Tm", 0.5025, 0.2979, 0.692], ["O", 0.7725, 0.3282, 0.8456], ["O", 0.0242, 0.5401, 0.9598], ["O", 0.7273, 0.4036, 0.7806], ["O", 0.262, 0.9666, 0.7721], ["Ti", 0.7098, 0.2666, 0.7544], ["O", 0.0133, 0.1543, 0.8004], ["O", 0.45, 0.2406, 0.8462], ["O", 0.7177, 0.9065, 0.7874], ["O", 0.8472, 0.2387, 0.9615], ["O", 0.3575, 0.9178, 0.8291], ["Tm", 0.8254, 0.4312, 0.9332], ["Ti", 0.9219, 0.7187, 0.8683], ["O", 0.566, 0.7331, 0.8368], ["Tm", 0.8345, 0.5102, 0.6898], ["O", 0.5131, 0.9999, 0.9569], ["Tm", 0.6362, 0.3911, 0.8688], ["Tm", 0.3203, 0.9593, 0.6883], ["O", 0.7646, 0.5813, 0.8403], ["O", 0.1624, 0.3399, 0.9611], ["O", 0.9425, 0.3473, 0.9042], ["Tm", 0.5789, 0.7769, 0.7532], ["Tm", 0.3277, 0.8831, 0.8763], ["O", 0.2979, 0.4092, 0.8357], ["Tm", 0.0528, 0.7905, 0.753], ["Ti", 0.4106, 0.9305, 0.7553], ["O", 0.1765, 0.8489, 0.9602], ["Tm", 0.3693, 0.5092, 0.6923], ["O", 0.8736, 0.7082, 0.7817], ["Tm", 0.3316, 0.0939, 0.8152], ["Ti", 0.2895, 0.1234, 0.7466], ["O", 0.6768, 0.8278, 0.9605], ["Tm", 0.8299, 0.816, 0.6915], ["Tm", 0.3253, 0.3746, 0.9318], ["O", 0.4639, 0.4087, 0.8924], ["O", 0.9907, 0.9797, 0.6663], ["Tm", 0.1693, 0.6387, 0.6947], ["O", 0.6013, 0.7194, 0.906], ["O", 0.83, 0.1497, 0.6649], ["O", 0.0769, 0.6176, 0.7782], ["O", 0.9032, 0.3142, 0.7705], ["O", 0.2354, 0.8091, 0.7262], ["O", 0.1569, 0.7932, 0.6656], ["Tm", 0.978, 0.201, 0.9326], ["O", 0.1823, 0.7064, 0.9071], ["O", 0.6724, 0.3787, 0.7249], ["Tm", 0.709, 0.5574, 0.7543], ["O", 0.53, 0.5842, 0.7261], ["O", 0.5706, 0.0997, 0.7714], ["O", 0.3362, 0.6883, 0.9591], ["O", 0.3116, 0.6815, 0.8581], ["Tm", 0.798, 0.7783, 0.9299], ["Tm", 0.2361, 0.6959, 0.8162], ["O", 0.5457, 0.9658, 0.8799], ["O", 0.6614, 0.2675, 0.9032], ["O", 0.8249, 0.5724, 0.8959], ["O", 0.1594, 0.3318, 0.6691], ["O", 0.6412, 0.3353, 0.9605], ["O", 0.3167, 0.1375, 0.6675], ["O", 0.7965, 0.039, 0.9111], ["O", 0.262, 0.4754, 0.9001], ["O", 0.8947, 0.8594, 0.845], ["O", 0.5004, 0.9981, 0.6656], ["Ti", 0.9643, 0.0537, 0.837], ["O", 0.9949, 0.4869, 0.6656], ["Tm", 0.5817, 0.9197, 0.8272], ["Tm", 0.8739, 0.0958, 0.7595], ["Tm", 0.663, 0.9948, 0.6923], ["O", 0.791, 0.0469, 0.8419], ["O", 0.762, 0.912, 0.7262], ["O", 0.3276, 0.2927, 0.7211], ["Tm", 0.1375, 0.148, 0.6925], ["Ti", 0.1837, 0.6944, 0.9466], ["O", 0.98, 0.9939, 0.9567], ["Ti", 0.0716, 0.4715, 0.7574], ["O", 0.8188, 0.6385, 0.958], ["O", 0.325, 0.0422, 0.9024], ["O", 0.4852, 0.4505, 0.6653]]}, "definitions": "The barrier for holes is the channel's valence edge less the insulator's, and that for electrons is the insulator's conduction edge less the channel's. By our own rule, the glass's valence edge passes over one filled level for every 20 anions, which in oxides usually puts it 0.2 to 0.7 eV under the highest, and with nitrogen can put it further. Its conduction edge passes over up to as many empty levels that are spread over fewer than ten atoms.", "run_times": ["r²SCAN and HSE06 on the channel's crystal in our DFT code (4 atoms): 11 s on 16 vCPUs (Intel Xeon).", "melt, quench and vibrations of the glass with PET-MAD, 6 runs (104 atoms): 790 to 1,657 s each on 4 vCPUs (AMD EPYC, Intel Xeon).", "r²SCAN relaxation of the glass in our DFT code, 6 runs (104 atoms): 150 to 540 s each on 16 vCPUs (AMD EPYC, Intel Xeon).", "levels of the glass in our DFT code, once with HSE06 and twice with dielectric-dependent PBE0, 6 runs (104 atoms): 313 to 542 s each on 16 vCPUs (AMD EPYC, Intel Xeon).", "melt and quench of the insulator on the channel with PET-MAD, 10 runs (281 atoms): 773 to 3,051 s each on 16 vCPUs (AMD EPYC, Intel Xeon).", "r²SCAN relaxation of the stack in our DFT code, 10 runs (371 atoms): 393 to 1,721 s each on 16 vCPUs (AMD EPYC, Intel Xeon)."]}